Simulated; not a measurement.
{"formula": "YNi2Al", "space_group": "Pmma", "property": "optical response and colour of a metal", "method": {"name": "r²SCAN", "program": "dft", "known_error": "In our tests on 21 metals, its reflectance near 633 nm missed the measured one by 4 percentage points in the median, but by 19 to 28 in copper, TiN and AuAl₂, and in an earlier test by 38 in VN."}, "notes": ["The spectrum is that of independent particles, without local fields or spin–orbit coupling. The free electrons' damping isn't calculated, but taken as 0.1 eV. The transitions between bands are smeared by 0.1 eV, and their lifetimes, which would smooth peaks and dips, are left out.", "A reflectance is a flat surface's at normal incidence, and the colour is that of its mirror reflection in daylight. They and ε are means over polarisations. The film is free-standing and has that mean ε, and the sunlight is AM1.5G. The sphere is far smaller than the wavelength, and a value for a range is a mean over photon energy.", "The lowest plasmon is taken as the first energy at which ε₁ rises through zero with an ε₂ under 2, or under 5 if that zero is sharp. The strongest peak of energy loss can lie far higher. Over 8 eV ε₁ often grazes zero, so the plasmon can be many eV wide, and another zero could have counted. Its energy hasn't been tested against measurement."], "caution": "The crystal's structure or ground state is in some doubt; see the notes after the results.", "structure": {"cell": {"a": 5.013, "b": 3.968, "c": 6.535}, "sites": [["Y", "2e", 0.25, 0, 0.2901], ["Ni", "2b", 0, 0.5, 0], ["Ni", "2e", 0.25, 0, 0.8722], ["Al", "2f", 0.25, 0.5, 0.6678]], "relaxed_in": "r²SCAN", "starting_structure": "a calculated one from the Alexandria database"}, "values": {"unscreened_plasma_energy_of_free_electrons_eV": 4.12, "least_unscreened_plasma_energy_over_polarisations_eV": 3.66, "polarisation_of_plasmon_and_onset": "along b", "lowest_plasmon_eV": 13.52, "interband_onset_eV": null, "reflectance_percent": {"450 nm": 54, "550 nm": 56, "633 nm": 60, "650 nm": 62}, "permittivity_at_633_nm": {"ε1": -7.1, "ε2": 17}, "interband_ε2": {"0.5 eV": 79, "0.75 eV": 55, "1 eV": 40, "1.25 eV": 31, "1.5 eV": 25, "2 eV": 16, "3 eV": 11, "5 eV": 7.2}, "plasmonic_quality_−ε1/ε2_at_633_nm": 0.42, "colour_CIELAB": {"L*": 80, "a*": 2, "b*": 2, "C*": 3}, "sunlight_absorbed_by_an_opaque_piece_percent": 37, "daylight_through_a_10_nm_film_percent": 28, "width_of_hyperbolic_range_eV": 0.0, "absorption_of_a_small_sphere_in_water_um2_per_um3": {"400 to 700 nm": 19, "700 to 1350 nm": 4.8}, "mean_interband_ε2_from_800_to_2500_nm": 44}, "ground_state": {"method": "r²SCAN", "program": "dft", "energy_above_hull_meV_per_atom": 43, "magnetic_order": "none"}, "notes_on_the_results": {"notes": ["The free electrons' plasma energy is 4.12 eV (3.9 along a, 4.7 along b and 3.7 along c). The plasmon is given for light polarised along b, where the crystal conducts best. That polarisation's ε₁ first rises through zero at 6.59 eV, but with an ε₂ of 3.5 that is too damped to count as a plasmon. With such a loss a zero counts only if its width is under a fifth of its energy, and this one's width is 1.95 eV. The lowest zero that is sharp, or has little loss, is the plasmon at 13.52 eV.", "For light polarised along b, the ε₂ of the transitions between bands is already over 1 at 0.3 eV, the lowest energy that is looked at, so no onset is given. A clear window, in which it stays under 1 just above the plasmon, is looked for only where the plasmon lies under 5 eV.", "At 633 nm, depending on the polarisation, it reflects 64% along a, 61% along b and 56% along c, a contrast of 8 points.", "The absorption of a small sphere of it in water has no strong, clear peak between 0.5 and 5 eV, but rises to 76 μm² per μm³ by 5 eV. The sphere's plasmon needs ε₁ near −3.5 and a small ε₂.", "From 6.59 eV to 7.23 eV, ε₁ is negative for one polarisation and positive for another, and that is the widest of several such stretches. But to count as hyperbolic it has to be larger in size than ε₂ in both, and no such range is 0.05 eV wide. Within that stretch it comes nearest at 6.88 eV, where ε is −0.98 + 4.1i along a, 0.57 + 4.2i along b and −1.7 + 4.1i along c.", "The remaining notes are on the crystal's structure and ground state.", "Another structure of this formula, one built by analogy with a form of YPd₂Al, in space group P6_3/mmc, lies 37 meV per atom below the crystal."]}, "run_times": {"this_property": ["r²SCAN single point with independent-particle optics (8 atoms, 480 k-points, 240-point k-mesh for the optics, 122 bands, k·p interpolation between the k-points): 70 s on 4 vCPUs (Intel Xeon)."]}}